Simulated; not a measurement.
{"film": "amorphous GeO₂", "guest": "La", "charge": "+1", "method": "Plane-wave PAW DFT in our DFT code, at Γ, in fixed periodic cells with one added atom of the guest. Many starts were proposed by a learned potential, and r²SCAN found every structure here, with a cutoff of 330 eV, coarse grids and a held total spin. Energies are single points at those structures, with a free spin and the program's search for lower electronic states, in r²SCAN, r²SCAN+rVV10 and PBEsol at 570 eV, and in HSE06 and DD-PBE0 at 510 eV. (The cutoffs are smooth, and the program's warnings quote their upper ends, 10% higher.) Another method may prefer another site, spin or path than r²SCAN's. DD-PBE0 is PBE0 with 1/ε∞ of exact exchange, here 0.4. A full shell with a wide gap was tested for a magnetic state only in r²SCAN. There is no spin–orbit coupling, and no thermal or zero-point term. A cell's highest filled and lowest empty Kohn–Sham levels are given where they lie at the guest, shifted for its images, which can put them outside the gap.", "cells": "The film is modelled by 6 periodic cells, with no surface, which were chosen from 11 for a low energy and a wide gap. First the learned potential PET-MAD-S 1.6 quenched them from the melt at a median rate of about 60 K/ps, with springs to keep hot anions from pairing. r²SCAN, in an earlier build of our DFT code, then aged each by keeping whichever of over 100 local disturbances lowered it, and r²SCAN+rVV10 relaxed it to zero stress. This record uses 2 of them.", "check_against_measurements": "This film and charge haven't been checked. In the method's main check, which it missed, singly charged ions' barriers in SiO₂ and As₂Se₃ were about a quarter too low. Six looser comparisons were from 56% too low to 31% too high, and four disputed or doubtful measurements were missed by factors of 2 to 9.", "known_errors": "Cells' barriers scatter by a median 21% of their mean. A missed chain leaves a barrier too high, and a missed site too low. Searched twice as hard from another seed, 11 barriers under 2.8 eV moved by a mean of 7% (37% at worst). Higher ones are usually too high: 11 moved by a mean of 12% (39% at worst), mostly downwards. The RPA, at r²SCAN's structures, differed from 113 full shells' barriers by a mean of 4%, and VASP's r²SCAN from 14 barriers by 1%. In cells four times as large, 9 barriers at charge +1 moved by a mean of 1.4%, and 3 other saddles weren't found again. Real films have rarer and deeper traps, and other defects, than a few small cells do.", "film_alone": {"atoms_in_a_cell": {"Ge": 36, "O": 72}, "density_g_per_cm3": 3.45, "r²SCAN_permittivity_at_Γ_as_a_median_of_three_cells": {"static": 5.12, "optical": 2.5}, "gap_at_Γ_eV": {"r²SCAN": 4.08, "r²SCAN+rVV10": 4.04, "PBEsol": 3.39, "HSE06": 5.33, "DD-PBE0": 7.73}}, "definitions": "A cell's barrier is the highest top on the lowest chain of hops found that takes the guest from its lowest site to a site at least 10 Å away, and counts from the lowest site. The search, in r²SCAN, pulled the guest from the low sites in many directions, ran elastic bands between some of them, converged the saddles that mattered, and relaxed to both sides of each. The other methods were run only at the first site and r²SCAN's one or two highest tops, so they can miss their own highest. It's that atom's own barrier, with no field and no other defect. The charge is the whole cell's, and the barrier has no correction for its images. The film's strain energy is that of its atoms as they stand, with the guest taken away, over the untouched film. Its lasting change compares the last site with the first, each emptied and relaxed. Two of the film's atoms count as bonded up to 0.33 Å over their covalent radii's sum, unless both are Si, Ge, B or P and they share two or more N, O or C neighbours. A bond is listed as broken or made only if their distance also changes by over 0.5 Å, and a metal's contacts with metals, Si or Ge aren't listed.", "this_charge's_mean_energy_over_the_stablest_at_mid-gap_eV": {"r²SCAN": 0.0, "HSE06": 0.0}, "mean_barrier_eV": {"r²SCAN": 3.17, "r²SCAN+rVV10": 3.16, "PBEsol": 2.88, "HSE06": 3.32, "DD-PBE0": 3.49}, "methods_spread_percent_of_r²SCAN's": 19, "methods_agree_on_the_cells'_order": true, "rates": {"about": "log₁₀ of the rate a second of such a move, from each method's mean barrier, with an assumed prefactor of 10¹³ a second, no field, and the film and the charge unchanged. An error of 0.2 eV is 1.5 powers of ten at 400 °C.", "100 °C": {"r²SCAN": -29.8, "r²SCAN+rVV10": -29.7, "PBEsol": -25.9, "HSE06": -31.8, "DD-PBE0": -34.1, "r²SCAN's_slowest_and_fastest_cells": [-30.9, -28.6]}, "400 °C": {"r²SCAN": -10.7, "r²SCAN+rVV10": -10.7, "PBEsol": -8.6, "HSE06": -11.9, "DD-PBE0": -13.1, "r²SCAN's_slowest_and_fastest_cells": [-11.4, -10.1]}}, "by_cell": {"cell 1": {"search": "5 paths that a learned potential proposed, 322 pulls (62 of them drawing together atoms of the film that had lost a bond) and 22 bands met 195 sites and 36 converged saddles, in 17,678 force calls, of which the last 7,409 gained little or nothing.", "barrier_eV": {"r²SCAN": 3.08, "r²SCAN+rVV10": 3.03, "PBEsol": 2.77, "HSE06": 3.27, "DD-PBE0": 3.39}, "r²SCAN": {"lowest_site": {"film's_bonds_changed": {"broken": {"Ge–O": 2}}, "neighbours_Å": "O 2.12, O 2.42, O 2.42, O 2.70, O 2.76, O 3.25", "guest's_Bader_charge_e": 2.27, "cell's_moment_μB": 0, "highest_filled_level": {"over_the_film's_valence_edge_eV": 0.54, "share_on_the_guest": 0.01}, "film's_strain_energy_eV": 6.06, "atoms_within_3.6_Å_of_the_guest_xyz": "O 0.32 -2.07 0.36; O -1.93 -0.19 -1.44; O 0.75 -0.06 -2.30; O -2.49 0.24 1.01; O -0.02 -0.34 2.74; O 1.03 2.94 -0.95; Ge -3.42 -0.06 -0.51; O 0.80 2.18 2.62; Ge -1.24 -0.47 -3.33"}, "highest_top": {"distance_from_the_lowest_site_Å": 5.2, "film's_bonds_changed_since_then": {"broken": {"Ge–O": 1}, "made": {"Ge–O": 2}}, "neighbours_Å": "O 2.17, O 2.47, O 2.69, O 2.70, O 2.77, O 2.92, O 3.29, O 3.32", "guest's_Bader_charge_e": 2.29, "cell's_moment_μB": 0, "film's_strain_energy_eV": 8.22, "atoms_within_3.6_Å_of_the_guest_xyz": "O 0.88 -0.50 1.92; O -2.43 -0.31 -0.31; O 2.13 1.63 -0.21; O 1.36 0.18 -2.33; O -0.95 -2.27 -1.28; O -0.90 -2.42 1.38; O 1.30 -3.02 -0.13; Ge -0.05 -1.76 2.80; O -1.88 0.92 2.58; Ge -0.40 -3.39 0.01; Ge -2.60 -1.67 -1.51; Ge 2.50 1.51 -1.94"}, "hops": [{"top_eV": 1.96, "neighbours_at_the_top_Å": "O 2.17, O 2.33, O 2.35, O 2.73, O 2.90, O 3.14", "next_site_eV": 0.68, "neighbours_there_Å": "O 2.17, O 2.34, O 2.46, O 2.64, O 2.96, O 3.12", "guest_moves_Å": 0.3, "film's_largest_move_Å": 3.2, "lesser_sites_passed": 1}, {"top_eV": 1.45, "neighbours_at_the_top_Å": "O 2.09, O 2.43, O 2.44, O 2.61, O 2.75, O 3.19", "next_site_eV": 0.78, "neighbours_there_Å": "O 2.07, O 2.38, O 2.48, O 2.81, O 2.88", "guest_moves_Å": 3.5, "film's_largest_move_Å": 0.7, "lesser_sites_passed": 1}, {"top_eV": 3.08, "neighbours_at_the_top_Å": "O 2.17, O 2.47, O 2.69, O 2.70, O 2.77, O 2.92, O 3.29, O 3.32", "next_site_eV": 1.83, "neighbours_there_Å": "O 2.28, O 2.43, O 2.51, O 2.51, O 2.61, O 3.00, O 3.08, O 3.22", "guest_moves_Å": 3.2, "film's_largest_move_Å": 1.5, "lesser_sites_passed": 1}, {"top_eV": 2.72, "neighbours_at_the_top_Å": "O 2.35, O 2.47, O 2.49, O 2.51, O 2.52, O 2.60, O 2.74", "next_site_eV": 1.04, "neighbours_there_Å": "O 2.15, O 2.46, O 2.50, O 2.51, O 2.62, O 2.65, O 2.89", "guest_moves_Å": 1.9, "film's_largest_move_Å": 2.3, "lesser_sites_passed": 3}, {"top_eV": 3.05, "neighbours_at_the_top_Å": "O 2.31, O 2.32, O 2.39, O 2.43, O 2.58, O 3.10, O 3.21", "next_site_eV": 2.59, "neighbours_there_Å": "O 2.35, O 2.42, O 2.48, O 2.50, O 2.50, O 2.74, O 2.84, O 3.07", "guest_moves_Å": 2.8, "film's_largest_move_Å": 1.5, "lesser_sites_passed": 1}], "film's_bonds_changed_at_the_end": {"broken": {"Ge–O": 2}, "made": {"Ge–O": 3}}, "lasting_change_in_the_film_eV": 2.7}}, "cell 2": {"search": "13 paths that a learned potential proposed, 479 pulls (119 of them drawing together atoms of the film that had lost a bond) and 16 bands met 276 sites and 58 converged saddles, in 23,731 force calls, of which the last 7,474 gained little or nothing.", "barrier_eV": {"r²SCAN": 3.25, "r²SCAN+rVV10": 3.28, "PBEsol": 3.0, "HSE06": 3.37, "DD-PBE0": 3.58}, "r²SCAN": {"lowest_site": {"film's_bonds_changed": {"broken": {"Ge–O": 1}}, "neighbours_Å": "O 2.12, O 2.40, O 2.47, O 2.68, O 2.72", "guest's_Bader_charge_e": 2.26, "cell's_moment_μB": 0, "highest_filled_level": {"over_the_film's_valence_edge_eV": 0.8, "share_on_the_guest": 0.01}, "film's_strain_energy_eV": 5.61, "atoms_within_3.6_Å_of_the_guest_xyz": "O 0.31 1.92 0.82; O 0.66 -1.24 1.94; O -1.72 -0.29 1.74; O 2.55 -0.72 0.36; O 1.63 -0.70 -2.05; O -0.64 -1.80 -2.76; O -2.67 2.00 0.63; Ge 2.33 -1.68 1.88; Ge -2.45 1.24 2.19; O 2.47 2.12 -1.39; O 0.20 2.12 -2.86; Ge 3.20 -0.97 -1.25; Ge -0.89 -1.47 3.16"}, "highest_top": {"distance_from_the_lowest_site_Å": 4.2, "film's_bonds_changed_since_then": {"broken": {"Ge–O": 1}, "made": {"Ge–O": 2}}, "neighbours_Å": "O 2.04, O 2.47, O 2.61, O 2.91, O 3.30", "guest's_Bader_charge_e": 2.28, "cell's_moment_μB": 0, "film's_strain_energy_eV": 7.29, "atoms_within_3.6_Å_of_the_guest_xyz": "O 0.65 1.72 0.87; O -1.06 -2.22 0.21; O -0.70 -0.85 2.36; O 1.00 -2.40 -1.30; O -2.19 2.33 -0.80; Ge -1.33 -2.46 1.96; O -3.44 0.13 -0.06; O 2.46 -0.59 2.34; Ge -0.56 -3.28 -1.15"}, "hops": [{"top_eV": 3.25, "neighbours_at_the_top_Å": "O 2.04, O 2.47, O 2.61, O 2.91, O 3.30", "next_site_eV": 1.33, "neighbours_there_Å": "O 2.09, O 2.56, O 2.70, O 2.70, O 2.73, O 2.92, O 3.29", "guest_moves_Å": 7.0, "film's_largest_move_Å": 1.2, "lesser_sites_passed": 6}, {"top_eV": 2.81, "top_is": "the highest point of a pull or a band, as no saddle converged", "neighbours_at_the_top_Å": "O 2.07, O 2.49, O 2.50, O 2.54, O 2.66, O 2.95, O 3.20", "next_site_eV": 1.45, "neighbours_there_Å": "O 2.37, O 2.44, O 2.49, O 2.57, O 2.65, O 2.70, O 2.72", "guest_moves_Å": 0.8, "film's_largest_move_Å": 2.4, "lesser_sites_passed": 3}, {"top_eV": 2.55, "top_is": "the highest point of a pull or a band, as no saddle converged", "neighbours_at_the_top_Å": "O 2.42, O 2.43, O 2.44, O 2.53, O 2.58, O 2.72, O 2.92, O 2.99", "next_site_eV": 1.52, "neighbours_there_Å": "O 2.37, O 2.46, O 2.49, O 2.51, O 2.52, O 2.54, O 3.31, O 3.33", "guest_moves_Å": 0.6, "film's_largest_move_Å": 0.8}, {"top_eV": 2.55, "top_is": "the highest point of a pull or a band, as no saddle converged", "neighbours_at_the_top_Å": "O 2.33, O 2.44, O 2.47, O 2.50, O 2.54, O 2.60, O 3.02, O 3.19", "next_site_eV": 1.28, "neighbours_there_Å": "O 2.21, O 2.44, O 2.50, O 2.59, O 2.75, O 2.84, O 2.87, O 2.90", "guest_moves_Å": 1.0, "film's_largest_move_Å": 1.0, "lesser_sites_passed": 1}, {"top_eV": 3.1, "neighbours_at_the_top_Å": "O 2.17, O 2.51, O 2.52, O 2.55, O 2.60, O 2.72, O 2.79, O 3.13", "next_site_eV": 1.65, "neighbours_there_Å": "O 2.19, O 2.36, O 2.60, O 2.61, O 2.80, O 2.83, O 2.86, O 2.89", "guest_moves_Å": 5.0, "film's_largest_move_Å": 1.5, "lesser_sites_passed": 3}, {"top_eV": 3.05, "neighbours_at_the_top_Å": "O 2.04, O 2.43, O 2.53, O 2.58, O 2.79, O 2.87, O 2.97, O 3.15", "next_site_eV": 2.63, "neighbours_there_Å": "O 2.12, O 2.46, O 2.49, O 2.50, O 2.50, O 2.77, O 2.84, O 2.88, O 3.20", "guest_moves_Å": 3.5, "film's_largest_move_Å": 0.7}], "film's_bonds_changed_at_the_end": {"broken": {"Ge–O": 4}, "made": {"Ge–O": 5}}, "lasting_change_in_the_film_eV": 4.77}}}, "doubts": ["Some of these results are doubtful; see the notes after them."], "notes_on_the_results": {"doubts": ["In cell 1 the guest leaves the film damaged, so a lower way probably exists, which may be a collective one.", "At the highest top in cell 2, in r²SCAN, r²SCAN+rVV10 and PBEsol, an electron lies in the film, away from the guest.", "In cell 2 the guest leaves the film damaged, so a lower way probably exists, which may be a collective one."]}, "run_times": ["further relaxations at one charge, in r²SCAN at the searches' cutoff, in our DFT code, 2 runs (109 atoms): 2,791 to 2,851 s each on 8 vCPUs (AMD EPYC, Intel Xeon).", "a stretch of the search for hops, in r²SCAN at the searches' cutoff, in our DFT code, 9 runs (109 atoms): 3 to 8,856 s each on 16 vCPUs (AMD EPYC, AMD EPYC 9755, Intel Xeon, Intel Xeon 6975P-C, Intel Xeon Platinum 8488C).", "searches for saddles and their ends with a learned potential, and not DFT, 4 runs (109 atoms): 730 to 808 s each on one shared H100.", "saddles from proposed paths, in r²SCAN at the searches' cutoff, in our DFT code, 2 runs (109 atoms): 2,779 to 14,717 s each on 8 vCPUs (Intel Xeon).", "bands that could complete a lower chain, in r²SCAN at the searches' cutoff, in our DFT code, 2 runs (109 atoms): 28 to 31 s each on one H100.", "single points in r²SCAN, with the search for lower states, in our DFT code, 8 runs (108 to 109 atoms): 59 to 969 s each on 8 vCPUs (AMD EPYC 9755, Intel Xeon 6975P-C).", "single points in r²SCAN, then r²SCAN+rVV10, then PBEsol, with the search for lower states, in our DFT code, 6 runs (109 atoms): 154 to 219 s each on 8 vCPUs (AMD EPYC 9755).", "single points in HSE06, then DD-PBE0, with the search for lower states, in our DFT code, 6 runs (109 atoms): 31 to 35 s each on one H100.", "relaxations of the film with the guest taken out, in r²SCAN at the searches' cutoff, in our DFT code, 2 runs (108 atoms): 553 to 697 s each on 4 vCPUs (AMD EPYC 9755).", "a stretch of the search for hops, in r²SCAN at the searches' cutoff, in our DFT code (109 atoms): 1,401 s on one H100."]}